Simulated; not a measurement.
{"formula": "Cs2CdSn3Se8", "space_group": "P2_12_12_1", "property": "relaxed structure and ground state", "method": {"name": "AM05", "program": "VASP 6.6.1", "in_general": "The crystal is relaxed with density functional theory in VASP, a plane-wave PAW code, using AM05, a GGA functional, with spin. DFT starts from a learned potential's guess (PET-MAD or PET-OMat) where that lies near the starting structure, and from the starting structure too where the guess goes far. A few collinear magnetic orders are tried wherever a moment survives, and the relaxation keeps the starting symmetry unless such an order lowers it. All this is at 0 K, for perfectly ordered crystals, without zero-point energy, spin–orbit coupling, a Hubbard U or long-range dispersion forces. VASP gives the energies, forces and stresses, and our own optimiser moves the atoms and the cell, with the stress corrected for the finite cutoff."}, "values": {"volume_Å3_per_atom": 36.72, "density_g_per_cm3": 4.41, "formation_energy_eV_per_atom": -0.661, "band_gap_eV": 1.41, "least_direct_gap_eV": 1.41, "magnetic_order": "none"}, "structure": {"cell": {"a": 8.053, "b": 13.671, "c": 18.677}, "sites": [["Cs", "4a", 0.2424, 0.2097, 0.1564], ["Cs", "4a", 0.2498, 0.871, 0.0524], ["Cd", "4a", 0.0199, 1.0025, 0.3482], ["Sn", "4a", 0.012, 0.4759, 0.6523], ["Sn", "4a", 0.2331, 0.4422, 0.9831], ["Sn", "4a", 0.2325, 0.4481, 0.3195], ["Se", "4a", 0.0047, 0.0994, 0.953], ["Se", "4a", 0.006, 0.0969, 0.7411], ["Se", "4a", 0.026, 0.8839, 0.2355], ["Se", "4a", 0.0307, 0.8852, 0.4618], ["Se", "4a", 0.2315, 0.6261, 0.1556], ["Se", "4a", 0.2364, 0.6242, 0.9472], ["Se", "4a", 0.2376, 0.8668, 0.8505], ["Se", "4a", 0.2338, 0.6292, 0.3563]], "relaxed_in": "AM05", "starting_structure": "a measured one from the Crystallography Open Database", "before_relaxation": {"space_group": "P2_12_12_1", "cell": {"a": 7.934, "b": 12.734, "c": 18.539}, "sites": [["Cs", "4a", 0.2448, 0.1832, 0.1571], ["Cs", "4a", 0.2498, 0.8736, 0.0512], ["Cd", "4a", 0.0209, 0.9972, 0.3468], ["Sn", "4a", 0.01, 0.4796, 0.6529], ["Sn", "4a", 0.2336, 0.427, 0.9847], ["Sn", "4a", 0.2373, 0.4468, 0.3217], ["Se", "4a", 0.0069, 0.115, 0.9499], ["Se", "4a", 0.0128, 0.1049, 0.7381], ["Se", "4a", 0.0255, 0.8781, 0.2302], ["Se", "4a", 0.0344, 0.8698, 0.4599], ["Se", "4a", 0.2333, 0.6292, 0.1587], ["Se", "4a", 0.2357, 0.6217, 0.9516], ["Se", "4a", 0.2375, 0.8613, 0.8516], ["Se", "4a", 0.241, 0.6423, 0.3559]]}}, "measured": ["Measured at an unlisted temperature: a = 7.934 Å, b = 12.734 Å and c = 18.539 Å (Morris et al., Chemistry of Materials, 2013; COD 4001813). The relaxed volume is 9.8% larger. In the measured cell, the relaxed fractional coordinates put the farthest atom 0.34 Å from its measured place. One Cs atom's nearest Cs in the measured crystal lies at 4.40 Å, and in the relaxed one those two lie 5.02 Å apart. Either the calculation or the measurement may be at fault, since published coordinates are often much less sure than the cell."], "notes_on_the_results": {"notes": ["Relaxed Cs₂CdSn₃Se₈: space group P2_12_12_1, 56 atoms in the primitive cell, 36.72 Å³ per atom, 4.41 g/cm³", "Neighbours: Cs1 has 9 Se at 3.78 to 4.51 Å, 2 Sn at 4.46 and 4.54 Å and 1 Cd at 4.53 Å [2 more Se at 4.92 to 5.01 Å]. Cs2 has 9 Se at 3.77 to 4.14 Å. Cd has 4 Se (1 at 2.64, 1 at 2.65 and 2 at 2.66 Å) [CdSe₄ tetrahedron, angles 98 to 116°]. Sn1, Sn2 and Sn3 have 4 Se at 2.48 to 2.60 Å [SnSe₄ tetrahedron, angles 97 to 118°]. Se1 and Se6 have 2 Sn at 2.56 to 2.60 Å (83 to 99° apart) and 3 Cs at 3.91 to 4.51 Å. Se2 and Se8 have 2 Sn at 2.55 to 2.59 Å (83 to 98° apart) and 2 Cs at 3.89 to 4.37 Å. Se3 and Se7 have 1 Sn at 2.48 to 2.50 Å, 1 Cd at 2.65 to 2.66 Å (Sn–Se–Cd 96 to 101°) and 2 Cs at 3.77 to 3.87 Å. Se4 has 1 Sn at 2.49 Å, 1 Cd at 2.66 Å (Sn–Se–Cd 96°) and 3 Cs (1 at 3.93, 1 at 4.13 and 1 at 4.27 Å). Se5 has 1 Sn at 2.49 Å, 1 Cd at 2.64 Å (Sn–Se–Cd 106°) and 1 Cs at 3.87 Å. The shortest Sn–Sn distance is 3.41 Å and Cd–Sn 3.81 Å.", "Formation energy: −0.661 eV per atom, from bcc Cs (space group Im-3m), hcp Cd (space group P6_3/mmc), grey Sn (space group Fd-3m) and trigonal Se (space group P3_121).", "Magnetism: no moments survive from a start with parallel spins.", "Band gap (AM05): 1.41 eV, direct, at Γ. The valence bands are as high at a point near k = (0.4, 0, 0), to within 0.01 eV. Here k is in the reciprocal axes of the conventional cell."]}, "run_times": {"this_calculation": ["The learned potential PET-MAD, first guess at the structure, which DFT may not use (56 atoms): 19 s on 4 vCPUs (AMD EPYC).", "VASP, AM05 single point (56 atoms, 4 k-points, spin-polarised, light settings): 5.7 h on 32 vCPUs (Intel Xeon).", "The learned potential PET-OMat, finite-difference Hessian to precondition DFT's relaxation, 3 runs (56 atoms): 15 to 27 s each on 4 vCPUs, summing to 59 s.", "VASP, AM05 relaxation, 3 runs (56 atoms): from 43 min (4 k-points, 6 steps) to 2.0 h (4 k-points, 8 steps) on 32 vCPUs, summing to 3.7 h.", "VASP, AM05 single point with band energies (56 atoms, 6 k-points, bands at 97 k-points): 6.0 h on 32 vCPUs (Intel Xeon).", "Together these used 494 vCPU-hours."]}}